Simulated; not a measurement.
{"formula": "Ni3TeO8", "space_group": "P2", "property": "a calculation that gave no result", "of": {"calculation": "the phonons' Boltzmann equation", "settings": {"functional": "r2SCAN+U", "temperature": 300, "grain": 100}}, "method": {"name": "the phonons' Boltzmann equation, for the crystal as relaxed in r²SCAN+U (U = 2.4 eV on Ni)", "program": "dft"}, "notes": ["The remaining notes are on the crystal's structure and ground state.", "r²SCAN+U can choose the wrong magnetic order, or give one to a crystal that really has none."], "caution": "Some of these results are doubtful; see the notes after them.", "structure": {"cell": {"a": 4.387, "b": 5.507, "c": 4.896, "beta": 88.59}, "sites": [["Ni", "1a", 0, 0, 0], ["Ni", "1b", 0, 0.6995, 0.5], ["Ni", "1c", 0.5, 0.4983, 0], ["Te", "1d", 0.5, 0.2052, 0.5], ["O", "2e", 0.2298, 0.7283, 0.1633], ["O", "2e", 0.2457, 0.9633, 0.6662], ["O", "2e", 0.2658, 0.2458, 0.1754], ["O", "2e", 0.2698, 0.4631, 0.6821]], "relaxed_in": "r²SCAN+U (U = 2.4 eV on Ni)", "starting_structure": "a calculated one from the Alexandria database"}, "ground_state": {"method": "r²SCAN+U", "program": "dft", "energy_above_hull_meV_per_atom": 165, "magnetic_order": "ferromagnetic"}, "notes_on_the_results": {"notes": ["Those differ slightly, which adds to the error of any difference between the runs, and can by itself fail a check.", "The conductivity isn't settled, since in 2 of the first 2 pairs of displaced supercells the electrons settled with other magnetic moments than the crystal's at rest. The supercells have other k-points and another smearing than the ground state, which can change a metal's moments too.", "The remaining notes are on the crystal's structure and ground state.", "The gap depends on the magnetic order: on the k-points of the final runs in r²SCAN+U, an order with opposed spins at +5.9 meV per Ni has a gap of about 0.3 eV, where the given order has none.", "A distortion to a lower symmetry strains the crystal by up to 1.5% and shifts atoms by up to 0.07 Å, which is averaged out in the structure that is given.", "The crystal comes out as a metal with its U, which suits insulators: a U favours moments, and an order of charges or orbitals that would open a gap can be missed."]}, "run_times": {"this_calculation": ["Drawing of randomly displaced supercells: 4 s on 4 vCPUs (AMD EPYC).", "r²SCAN+U single point (120 atoms, 18 k-points, spin-polarised): 20 min on 16 vCPUs (AMD EPYC).", "r²SCAN+U single point, 2 runs (spin-polarised): 47 min (72 atoms, 36 k-points) and 79 min (120 atoms, 18 k-points) on 32 vCPUs (Intel Xeon).", "r²SCAN+U single point, with its SCF unconverged, 2 runs (spin-polarised): 36 min (72 atoms, 36 k-points) and 1.7 h (120 atoms, 18 k-points) on 16 vCPUs (Intel Xeon).", "r²SCAN+U single point (72 atoms, 36 k-points, spin-polarised): 3.8 min on 16 vCPUs (Intel Xeon).", "Together these used 111 vCPU-hours."]}}